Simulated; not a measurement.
{"property": "capture of carriers at a defect's level", "host": "α-Al₂O₃", "formula": "Al2O3", "space_group": "R-3c", "defect": "Hf on a site of Al next to N on a site of O", "symbol": "Hf_Al–N_O", "level": "(-1/-2)", "series": ["Capture at the levels of Hf_Al–N_O in α-Al₂O₃", "Capture at the (-1/-2) level of Hf_Al in α-Al₂O₃, alone and with a neighbouring defect", "Capture at the (-1/-2) level of N_O in α-Al₂O₃, alone and with a neighbouring defect"], "method": "Every value is calculated by DFT, and not measured, in our plane-wave PAW DFT code. Each is under its method's name: the screened hybrid HSE06; DD-r²SCAN, which is r²SCAN with a share of 1/ε∞ = 0.322 of unscreened exact exchange; the middle-range hybrid HISS; or plain r²SCAN, whose gap is too narrow. The cell has 190 sites, on r²SCAN's lattice, with one mean-value k-point and smooth cutoffs centred on 510 eV (HSE06 and HISS) and 540 eV (DD-r²SCAN and r²SCAN). Each charge's start came from a search of many sites, shapes and spins in r²SCAN and HSE06, on an earlier build. HSE06 relaxed those starts. To find two states that a downhill path joins, one charge's structure is then given the other charge and relaxed. Each method relaxed both states at those spins, and followed each along the line through the minima, with closed shells kept unpolarised. Lower electronic states were searched for at both minima's structures, and not at the other points. The points take a looser SCF tolerance than the default, which moved a test's energy by under 0.2 meV. Where the carrier leaves its orbital on the defect, the difference of the two curves is extended as a straight line. Levels have Kumagai and Oba's correction (Phys. Rev. B 89, 195205), and count from that method's own band edges. The ions beyond the cell are added, as a second vibration that a point charge displaces, to the relaxation energies, Huang–Rhys factors, light, barriers and cross-sections. Cross-sections follow Alkauskas, Yan and Van de Walle (Phys. Rev. B 90, 075202), on each method's anharmonic curves. All take HSE06's electron–phonon coupling with the bands within 26 meV of the edge, uncorrected for the cell's charge, and a point charge's Sommerfeld factor at HSE06's harmonic mean mass. That analysis is by our own code. There is no spin–orbit coupling, dispersion term, vibrational entropy or narrowing of the gap by vibrations.", "lab_check": {"result": "This kind missed most of the marks that were set before it was compared with measurements. Only its levels passed. The figures are HSE06's, mostly for Si, Ge and GaN, and no gate oxide or silicon nitride was checked.", "levels": "Passed in HSE06 and DD-r²SCAN, and missed in the other two. 55 of 57 were found, and missed by 0.13 eV on average (10% of the gap), and by up to 0.67. DD-r²SCAN's missed by 0.13, HISS's by 0.18 and r²SCAN's by 0.28. Differences within a host missed by 0.14 eV, which is 90% of their mean size, though those over 0.2 eV had the right sign in 93% of pairs. The only three in oxides (Ga₂O₃ and ZnO) were all about 0.4 eV too shallow (34 to 71% of their depth). HSE06's gaps of GaN and AlN are 8% too narrow, and the other hybrids' 5 to 16% too wide. Oxides' gaps may be further off.", "relaxation_energies": "Missed. 20 were too large by 0.17 eV on average (53% of the measured mean), as an offset and not a factor, and the other hybrids' were larger still. In GaN about 0.07 eV of that comes from how the measured ones are defined. Changes within a host were good to 28%, and those over 0.1 eV had the right sign in 96% of pairs. Ten phonon energies were 37% too low, largely as they leave out the ions beyond the cell.", "light": "Missed. All 16 energies were too low, by 0.45 eV on average (17%; DD-r²SCAN's missed by 12% and HISS's by 11%) and by up to 1.3 in ZnO, though changes over 0.2 eV within a host all had the right sign. Ten widths in GaN were within 11% on average, but their order was unreliable.", "cross_sections": "Missed badly. 30 of 44 got a value. The 16 that release under three times their relaxation energy were off by a median factor of 10, and by up to 10⁵. The other 14 were off by a median factor of about 6,000, and by up to 10¹⁰ or more, nearly all too low, as were all 7 at attractive centres.", "barriers": "Missed. The cross-sections' own had a value for only 11, which missed by 0.02 eV on average, or as much as their size. Of the 16 classical barriers on the curves, 8 were under 0.1 eV, and the rest were 0.12 to 2.3 eV. So a high barrier or a small cross-section here doesn't show that the real capture is slow."}, "known_error": "A random sample, of 69 levels of 25 defects, was repeated in HSE06 in a cell about twice as large, at one k-point. In gaps over 2 eV the levels moved by 0.3% of the gap on average, the relaxation energies by 1.5% of their mean and the barriers by 5% of theirs. In narrower gaps those were 1.3%, 7% and 27%, the last mostly in a few cases. Cross-sections typically moved under twofold, but at worst by over 10⁵ (in Ge). By the later, fuller set of those repeats, about one in nine distances between the minima, and one in seven Huang–Rhys factors, moved by 10% or more. Searching 26 crossings in all coordinates changed their barriers by about 20% of their mean, and lowered 5 by over 0.1 eV. In a small cell, VASP's HSE06 repeated 172 sums of the two relaxation energies to 0.3% of their mean in the wider gaps, and to 0.5% in the narrower. In one more it ended in another electronic state, and was 55% higher. A barrier that rests on an extended curve is rough. Searching 61 defects again, with three times the random moves, found a lower state at 7 of their 183 stable charges (4%).", "definitions": "Q is the mass-weighted distance along the straight line from the higher charge's minimum (x = 0) to the lower's (x = 1). A charge's relaxation energy is its energy at the other's structure above its own minimum. Its phonon energy is from the cell's curvature along Q about that minimum, and its Huang–Rhys factor counts the phonons in its relaxation. A barrier on the curves is the least classical energy at which the two states meet, with the carrier at its band's edge. Tunnelling or a crossing off the line can make a real activation energy far lower, and a repulsive centre's field adds to it. Marcus's is (released − λ)²/4λ, for the mean relaxation energy λ, where the two are within twofold. A capture is inverted if it releases more than the final charge's relaxation energy. Light's energies are vertical ones, between the level and that band's edge. They're given where they lie in the gap and both charges keep the carrier on the defect, and don't show that it glows. A width is at half height, for a Gaussian. It takes one vibration along the line for all those in the cell, and so is narrower than they would give wherever soft and stiff ones both take part. A cross-section is for direct capture by many phonons alone, into one final structure, and is the coefficient over √(3kT/m), with the density-of-states mass. It leaves out capture through excited or hydrogen-like states, other vibrations, Auger capture and light, so a real one can be far larger. The carrier is taken to be in its band, though many oxides trap holes by themselves. A host's atom between the sites, with an empty site beside it, has sometimes just swung aside by about 1 Å, with its bonds whole. A small v is a vacancy.", "notes_with_values_in_HSE06_unless_they_name_another_method": ["Some of these results are doubtful; see the notes after them."], "band_gap_eV": {"HSE06": 8.11, "DD-r²SCAN": 10.15, "HISS": 9.45, "r²SCAN": 7.15}, "level_above_valence_band_eV": {"HSE06": 7.71, "DD-r²SCAN": 9.0, "HISS": 8.57, "r²SCAN": 6.98}, "distance_between_the_minima_u½Å": {"HSE06": 5.5, "DD-r²SCAN": 5.65, "HISS": 5.73, "r²SCAN": 5.15}, "longest_move_of_an_atom_Å": {"HSE06": 0.93, "DD-r²SCAN": 0.96, "HISS": 0.96, "r²SCAN": 0.9}, "part_of_each_relaxation_energy_from_ions_beyond_the_cell_eV": 0.39, "states": [{"charge": -1, "net_spin_μB": 1, "structure_in_HSE06": "One N lies on a 4-fold site of O, with 3 Al at 1.82 to 1.91 Å and 1 Hf at 1.94 Å. One Hf lies on a 6-fold site of Al, with 1 N at 1.94 Å and 5 O at 2.07 to 2.22 Å. Those two atoms are 1.94 Å apart.", "relaxation_energy_eV": {"HSE06": 2.15, "DD-r²SCAN": 2.22, "HISS": 2.28, "r²SCAN": 2.07}, "phonon_energy_meV": {"HSE06": 42, "DD-r²SCAN": 44, "HISS": 44, "r²SCAN": 41}, "Huang_Rhys_factor": {"HSE06": 45.0, "DD-r²SCAN": 46.0, "HISS": 46.0, "r²SCAN": 45.0}}, {"charge": -2, "net_spin_μB": 0, "structure_in_HSE06": "One N lies on a 4-fold site of O, with 3 Al at 1.84 to 1.89 Å and 1 Hf at 1.97 Å. One Hf lies on a 6-fold site of Al, with 1 N at 1.97 Å, 5 O at 2.05 to 2.27 Å and 1 Al at 2.62 Å. Those two atoms are 1.97 Å apart. Of the host's other atoms, these have drawn apart: O–Al from 1.97 to 2.84 Å, Al–O from 1.97 to 2.83 Å and Al–O from 1.97 to 2.83 Å.", "relaxation_energy_eV": {"HSE06": 1.97, "DD-r²SCAN": 2.38, "HISS": 2.38, "r²SCAN": 1.66}, "phonon_energy_meV": {"HSE06": 49, "DD-r²SCAN": 51, "HISS": 51, "r²SCAN": 48}, "Huang_Rhys_factor": {"HSE06": 36.0, "DD-r²SCAN": 43.0, "HISS": 43.0, "r²SCAN": 30.0}}], "electron_capture": {"reaction": "Hf_Al–N_O(-1) + e⁻ → Hf_Al–N_O(-2)", "centre": "repulsive", "energy_released_eV": {"HSE06": 0.41, "DD-r²SCAN": 1.15, "HISS": 0.87, "r²SCAN": 0.17}, "Marcus's_barrier_eV": {"HSE06": 0.33, "DD-r²SCAN": 0.14, "HISS": 0.23, "r²SCAN": 0.38}, "absorbed_light_that_frees_the_carrier_eV": {"HSE06": 2.56, "DD-r²SCAN": 3.37, "HISS": 3.16, "r²SCAN": 2.24}, "direct_multiphonon_cross_section_at_300_K_cm²": {"HSE06": "under 1e-24", "DD-r²SCAN": 1.3e-23, "HISS": "under 1e-24", "r²SCAN": "under 1e-24"}, "in_HSE06": {"coupling_eV_per_u½Å": 0.095, "coupling_taken_at": "Hf_Al–N_O(-2)", "Sommerfeld_factor_at_300_K": 0.011}}, "hole_capture": {"reaction": "Hf_Al–N_O(-2) + h⁺ → Hf_Al–N_O(-1)", "centre": "attractive", "energy_released_eV": {"HSE06": 7.71, "DD-r²SCAN": 9.0, "HISS": 8.57, "r²SCAN": 6.98}, "barrier_on_the_curves_eV": {"HSE06": "over 2.5", "DD-r²SCAN": "over 2.5", "HISS": "over 2.5", "r²SCAN": "over 2.5"}, "Marcus's_barrier_eV": {"HSE06": "over 2.5", "DD-r²SCAN": "over 2.5", "HISS": "over 2.5", "r²SCAN": "over 2.5"}, "emitted_light_eV": {"HSE06": 5.56, "DD-r²SCAN": 6.78, "HISS": 6.29, "r²SCAN": 4.91}, "its_width_at_0_K_eV": {"HSE06": 0.63, "DD-r²SCAN": 0.63, "HISS": 0.64, "r²SCAN": 0.63}, "doubts_on_the_cross_section": "In HSE06 the capture releases over three times its relaxation energy, where one vibration gives far too little, and other routes usually take over. An attractive centre often captures much faster through its hydrogen-like states.", "direct_multiphonon_cross_section_at_300_K_cm²": {"HSE06": "under 1e-24", "DD-r²SCAN": "under 1e-24", "HISS": "under 1e-24", "r²SCAN": "under 1e-24"}, "in_HSE06": {"coupling_eV_per_u½Å": 0.017, "coupling_taken_at": "Hf_Al–N_O(-2)", "Sommerfeld_factor_at_300_K": 31.0}}, "agreement_between_methods": {"the_level_lies": {"in the gap's upper half": "HSE06, DD-r²SCAN, HISS and r²SCAN"}, "the_lower_barrier_on_the_curves_is": {"the electron's": "HSE06, DD-r²SCAN, HISS and r²SCAN"}, "the_electron's_capture_is": {"not inverted": "HSE06, DD-r²SCAN, HISS and r²SCAN"}, "the_hole's_capture_is": {"inverted": "HSE06, DD-r²SCAN, HISS and r²SCAN"}, "range_of_λ_among_the_hybrids_as_percent_of_its_mean": 12}, "atoms_in_HSE06": {"orbital_that_takes_the_carrier": "By Löwdin's projections at x = 0.5 and one k-point, which can make like atoms differ, it has 51% on Hf1 (mostly d) and 15% on Al4 (mostly p), and 4% on the half of the atoms that is furthest from the defect.", "bonds_and_near_distances_that_change_most_Å_from_-1_to_-2": ["O8–Al4 1.987 → 2.839", "Al4–O11 1.994 → 2.827", "Al4–O12 1.996 → 2.826", "Al7–O10 1.988 → 2.091", "O9–Al6 1.986 → 2.085", "Al5–O7 1.980 → 2.075"], "columns": "atom | place at x = 0, in Å from the defect's middle | move to x = 1, in Å | moments at x = 0 and 1, in μB | Bader charges likewise", "nearest_atoms": ["N1 | -0.38 0.82 0.35 | -0.02 0.01 -0.03 | 0.00 0.00 | -2.22 -2.21", "Hf1 | 0.38 -0.82 -0.35 | 0.04 -0.04 0.10 | 0.64 0.00 | 2.11 1.55", "Al1 | -1.98 0.55 1.17 | -0.03 0.01 0.01 | 0.01 0.00 | 2.57 2.57", "Al2 | 0.39 1.91 1.65 | -0.01 0.05 -0.03 | 0.00 0.00 | 2.58 2.57", "Al3 | 0.42 1.92 -0.99 | 0.00 -0.01 -0.01 | 0.01 0.00 | 2.58 2.57", "O1 | -0.65 -2.46 0.37 | -0.02 -0.04 -0.09 | 0.05 0.00 | -1.68 -1.66", "O2 | 2.33 -0.97 0.37 | 0.07 0.04 -0.09 | 0.04 0.00 | -1.67 -1.65", "O3 | -1.13 -0.93 -1.93 | 0.01 0.02 0.04 | 0.03 0.00 | -1.68 -1.68", "O4 | 1.21 0.49 -1.93 | 0.00 -0.01 0.03 | 0.03 0.00 | -1.68 -1.68", "O5 | 1.23 -2.15 -1.91 | 0.00 -0.01 0.01 | 0.00 0.00 | -1.68 -1.68", "O6 | 1.17 -2.36 2.50 | 0.10 -0.12 0.08 | 0.02 0.00 | -1.74 -1.77", "Al4 | 0.43 -0.85 3.30 | 0.01 -0.02 -0.93 | 0.02 0.00 | 2.58 2.31", "O7 | -3.42 0.53 2.50 | -0.03 0.02 -0.01 | 0.00 0.00 | -1.73 -1.72", "Al5 | -1.95 0.53 3.82 | 0.06 -0.02 0.04 | 0.00 0.00 | 2.59 2.59", "O8 | -0.29 0.41 4.66 | -0.04 0.07 0.09 | 0.00 0.00 | -1.73 -1.71", "O9 | 3.57 1.79 2.51 | 0.03 0.02 -0.01 | 0.00 0.00 | -1.73 -1.72", "Al6 | 2.81 0.51 3.83 | -0.06 -0.03 0.05 | 0.00 0.00 | 2.59 2.59", "O10 | 1.16 -4.88 2.50 | -0.01 -0.04 -0.01 | 0.00 0.00 | -1.73 -1.72", "Al7 | 0.42 -3.60 3.84 | 0.00 0.06 0.06 | 0.00 0.00 | 2.59 2.59", "O11 | 1.89 -0.86 4.66 | 0.07 0.01 0.09 | 0.00 0.00 | -1.73 -1.71", "O12 | -0.30 -2.12 4.67 | -0.04 -0.06 0.09 | 0.00 0.00 | -1.73 -1.71", "Al8 | 0.43 -0.86 5.97 | 0.00 0.01 -0.15 | 0.00 0.00 | 2.59 2.59"]}, "curves_in_HSE06": {"columns": "x | Q in u½Å | the cell's energy in eV above its own minimum, of Hf_Al–N_O(-1) | of Hf_Al–N_O(-2). Brackets mark a point that the curve leaves out, as one charge's electrons are changing their state there or before it, and a dash one that wasn't obtained.", "points": ["-0.49 | -2.67 | 2.630 | (4.397)", "-0.38 | -2.07 | 1.430 | (3.190)", "-0.26 | -1.45 | 0.627 | (2.363)", "-0.18 | -0.97 | 0.253 | (1.955)", "0.00 | 0.00 | 0.000 | (1.579)", "0.12 | 0.69 | 0.079 | (1.507)", "0.25 | 1.38 | 0.249 | (1.450)", "0.38 | 2.06 | 0.433 | 1.316", "0.50 | 2.75 | 0.605 | 1.071", "0.62 | 3.44 | 0.777 | 0.742", "0.75 | 4.13 | 0.987 | 0.395", "0.88 | 4.81 | 1.291 | 0.116", "1.00 | 5.50 | 1.755 | 0.000", "1.14 | 6.29 | 2.580 | 0.202", "1.24 | 6.83 | 3.393 | 0.630", "1.35 | 7.41 | 4.550 | 1.431", "1.45 | 7.98 | 6.030 | 2.635"]}, "host_crystal": {"primitive_cell_Å": ["-4.7596 0.0000 0.0000", "2.3798 -4.1219 0.0000", "-2.3798 1.3740 4.3321"], "supercell_matrix": [[-2, -3, -1], [0, 2, -1], [3, 0, -1]], "nearest_image_Å": 12.7, "means_over_directions_in_r²SCAN": {"optical_permittivity": 3.1, "static_permittivity": 10.1, "mean_longitudinal_optical_phonon_meV": 108}, "masses_of_one_band_and_valley_in_HSE06": {"electron": {"density_of_states": 0.38, "harmonic_mean": 0.38}, "hole": {"density_of_states": 2.1, "harmonic_mean": 0.9}}}, "notes_on_the_results": {"notes_with_values_in_HSE06_unless_they_name_another_method": ["This Hf_Al–N_O(-1) lies 0.04 eV above the lowest that was found at that charge. The level between the two charges' lowest states is at 7.75 eV from the valence band's edge.", "At the other charge's structure Hf_Al–N_O(-2) has a lower electronic state than the one whose values are given: by 0.43 eV in HSE06 (net spin 2 μB), 0.50 eV in DD-r²SCAN (net spin 2 μB), 0.42 eV in HISS (net spin 2 μB) and 0.28 eV in r²SCAN (net spin 1.9 μB).", "In the search for starts this pair at -2 lay above its separated parts at every Fermi level, so there it isn't bound, and would last only while they can't move.", "In HSE06 the relaxation energy of Hf_Al–N_O(-2) is from a calculated point that the curves leave out, where the carrier has partly spread. The extended curve passes above it, at 2.38 eV, since the spreading lowers that point and the extension can overshoot.", "In HSE06, DD-r²SCAN, HISS and r²SCAN an atom moves by over 0.6 Å, so one straight vibration describes the change only roughly.", "In r²SCAN the relaxation energy of Hf_Al–N_O(-2) is from a calculated point that the curves leave out, where the carrier has partly spread. The extended curve passes above it, at 2.05 eV, since the spreading lowers that point and the extension can overshoot."]}, "run_times": ["HSE06 relaxation and search for lower electronic states in our DFT code, 3 runs (190 atoms): 20 to 37 s each on one H100.", "HSE06 in our DFT code: both charges' relaxations, the points of both curves, and the searches for lower electronic states (190 atoms): 217 s on one H100.", "HSE06 relaxation of the perfect supercell, and band edges in the primitive cell, in our DFT code (190 atoms): 22 s on one H200.", "HSE06 electron–phonon couplings with the band edges in our DFT code (190 atoms): 62 s on one H100.", "DD-r²SCAN in our DFT code: both charges' relaxations, the points of both curves, and the searches for lower electronic states (190 atoms): 355 s on one H100.", "DD-r²SCAN relaxation of the perfect supercell, and band edges in the primitive cell, in our DFT code (190 atoms): 14 s on one H200.", "HISS in our DFT code: both charges' relaxations, the points of both curves, and the searches for lower electronic states (190 atoms): 371 s on one H100.", "HISS relaxation of the perfect supercell, and band edges in the primitive cell, in our DFT code (190 atoms): 28 s on one H200.", "r²SCAN in our DFT code: both charges' relaxations, the points of both curves, and the searches for lower electronic states (190 atoms): 1,092 s on 32 vCPUs (AMD EPYC 9755).", "r²SCAN relaxation of the perfect supercell, and band edges in the primitive cell, in our DFT code (190 atoms): 12 s on 32 vCPUs (AMD EPYC)."]}